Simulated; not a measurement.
{"material": "amorphous Zr₅₂Al₂₄Si₁₉Hf₅ oxynitride with 36% N", "family": "amorphous high-κ oxides", "design": {"base": "Zr", "second": "Hf", "second_percent": 5, "third": "Al", "third_percent": 24, "fourth": "Si", "fourth_percent": 19, "nitrogen": 36}, "nominal_atomic_percent": {"Al": 9.25, "Hf": 1.93, "N": 22.12, "O": 39.32, "Si": 7.33, "Zr": 20.05}, "method": "One cell of this glass, which learned potentials quenched from the melt and DFT then relaxed. One cell's values scatter about the glass's. Springs kept the hot anions from pairing. So fast a quench leaves more disorder than a real glass has, and the composition may really crystallise or unmix. VASP then calculated the cells in r²SCAN+rVV10 at one k-point, without spin. A learned potential proposes how the ions follow a strain or a field, and directions in which it slides are pinned. That can leave one cell's modulus a fifth too high. The moduli are Voigt's averages, an upper bound. Neighbours are counted within 1.32 times the cation's usual distance to its three nearest anions, and their means are over the cations. The mean bond length averages each kind of bond's median. The formation energy is from the elements' crystals and molecules, with no correction. The electrons' responses are plain r²SCAN's. The spectrum is of independent electrons on a finer mesh, with the empty bands raised by HSE06's shift. Tauc's line is fitted where α is 30,000 to 200,000 per cm, and no gap is given where it ends well below the cells' lowest transitions. The index is at 633 nm, from ε∞ in a finite field, with that spectrum's dispersion.", "check_against_measurements": {"summary": "Against measurements on dense films and bulk glasses of oxides and oxynitrides, this method's mean error, and its root-mean-square error in a change, were: density 1% low and 5% (45 cases); Young's modulus 18% low and 21% (29 cases); index 1% high and 3% (34 cases); dielectric constant κ 3% low and 37% (76 cases); Tauc gap 13% low and 23% (31 cases, and 1 with no value). Over amorphous materials of all sorts, they were 1% high and 2% for 50 bond lengths, and 1% high and 13% for 53 coordination numbers. No formation energy or thermal conductivity was compared.", "properties": {"density": {"bar": "met", "least_change_taken_as_resolved": "12%"}, "Young's modulus": {"bar": "missed, with an error in a change of 21% (23% among films), against a bar of 11% and 64% for predicting no change", "least_change_taken_as_resolved": "26%"}, "refractive index": {"bar": "missed, with an error in a change of 4.1% among films, against a bar of 3.5% and 19% for predicting no change", "least_change_taken_as_resolved": "7%"}, "dielectric constant κ": {"bar": "missed, with an error in a change of 37% (45% among films), against a bar of 15% and 90% for predicting no change", "least_change_taken_as_resolved": "57%"}, "Tauc gap": {"bar": "missed, with an error in a change of 23%, against a bar of 9% and 39% for predicting no change", "least_change_taken_as_resolved": "26%"}, "mean bond length": {"bar": "missed, with an error in a change of 2.7% among films, against a bar of 2% and 22% for predicting no change", "least_change_taken_as_resolved": "4%"}, "mean coordination number": {"bar": "missed, with an error in a change of 13% (15% among films), against a bar of 10% and 69% for predicting no change", "least_change_taken_as_resolved": "17%"}}}, "known_limit": "In the comparison with measurements, five of nine films with much La or Zr had a calculated κ of 1.6 to 1.8 times the measured one, though two of LaLuO₃ had a third too little. So a rise in κ that comes from adding either may not be real.", "atoms_in_the_cell": {"Al": 9, "Hf": 2, "N": 23, "O": 41, "Si": 8, "Zr": 21}, "density_g_per_cm3": 4.919, "youngs_modulus_gpa": 168.52, "mean_coordination": 5.45, "mean_bond_length_angstrom": 2.044, "formation_energy_ev_per_atom": -2.659, "static_dielectric_constant": 16.771, "refractive_index": 2.241, "tauc_gap_ev": 3.543, "bulk_modulus_gpa": 142.214, "shear_modulus_gpa": 64.691, "electronic_dielectric_constant": 4.778, "hse06_gap_between_levels_at_gamma_ev": 3.452, "failures": [], "structure_from_the_learned_potential": {"cubic_cell_side_angstrom": 10.78, "positions_angstrom": {"Al": [[5.517, 4.397, 1.427], [10.271, 3.048, 7.499], [6.514, 2.155, 10.314], [0.512, 9.683, 0.716], [2.693, 7.954, 1.73], [5.164, 4.923, 6.245], [0.765, 9.308, 3.721], [3.527, 10.582, 1.533], [5.838, 5.283, 9.389]], "Hf": [[8.433, 4.738, 10.351], [1.039, 0.437, 8.033]], "N": [[8.134, 1.401, 10.641], [7.544, 9.316, 4.831], [9.942, 4.207, 0.733], [1.859, 9.727, 2.279], [1.412, 7.995, 0.351], [6.102, 3.374, 5.692], [2.499, 9.875, 7.293], [3.786, 8.692, 4.89], [0.776, 2.976, 2.394], [8.942, 6.604, 9.82], [10.283, 1.746, 8.907], [2.502, 1.327, 0.975], [8.705, 2.3, 2.436], [4.971, 9.455, 9.26], [3.509, 6.592, 2.764], [4.973, 6.272, 5.058], [0.567, 1.961, 6.292], [1.87, 3.708, 10.055], [5.121, 1.777, 9.273], [5.056, 10.706, 6.187], [6.547, 1.381, 4.237], [5.774, 2.653, 1.119], [9.567, 6.517, 5.9]], "O": [[5.962, 7.071, 9.292], [9.031, 6.717, 2.439], [3.323, 7.178, 9.294], [9.856, 8.613, 3.916], [8.913, 3.465, 6.215], [5.922, 5.042, 2.959], [6.937, 3.65, 9.429], [0.303, 0.27, 4.021], [4.563, 7.656, 7.12], [10.222, 8.126, 8.011], [6.862, 8.689, 0.429], [10.33, 10.314, 6.444], [3.732, 4.209, 1.353], [9.523, 4.392, 3.663], [3.426, 4.925, 6.788], [0.764, 6.201, 9.523], [7.98, 10.581, 2.074], [8.927, 1.254, 5.11], [9.765, 8.715, 1.073], [2.729, 0.456, 4.895], [10.446, 0.548, 1.053], [0.806, 4.321, 7.442], [1.64, 6.827, 7.279], [7.454, 8.416, 7.281], [2.99, 2.996, 4.046], [9.182, 4.292, 8.448], [1.228, 7.814, 4.563], [4.087, 8.848, 1.032], [6.237, 5.184, 7.622], [7.787, 1.336, 7.829], [0.795, 10.035, 9.673], [2.498, 1.338, 8.987], [4.267, 4.576, 9.5], [6.174, 7.707, 3.242], [1.632, 5.19, 4.717], [4.256, 0.762, 2.945], [8.753, 10.072, 9.163], [0.82, 5.987, 2.262], [6.54, 5.324, 0.309], [5.267, 0.04, 0.753], [3.563, 2.275, 6.636]], "Si": [[8.794, 0.9, 9.131], [5.127, 6.406, 3.363], [10.455, 0.815, 5.43], [5.402, 9.328, 0.123], [4.679, 7.879, 8.693], [9.938, 3.539, 2.303], [8.899, 0.968, 1.348], [3.357, 10.022, 5.796]], "Zr": [[2.085, 3.453, 5.95], [10.532, 6.78, 0.666], [7.881, 8.286, 9.319], [9.201, 8.5, 6.142], [2.47, 5.201, 8.762], [4.216, 0.454, 8.179], [5.726, 8.237, 5.459], [10.404, 6.398, 4.033], [1.92, 1.357, 3.005], [4.576, 1.744, 4.928], [7.989, 3.003, 4.393], [2.838, 6.91, 5.542], [6.233, 1.078, 2.253], [2.354, 4.739, 2.719], [3.674, 2.688, 10.524], [8.12, 8.517, 2.631], [0.656, 2.444, 0.092], [10.252, 6.067, 7.836], [1.471, 8.193, 8.97], [7.174, 0.231, 5.819], [7.288, 3.402, 7.402]]}}, "structure_relaxed_by_dft": {"cubic_cell_side_angstrom": 10.787, "positions_angstrom": {"Al": [[5.526, 4.395, 1.433], [10.274, 3.047, 7.508], [6.532, 2.153, 10.312], [0.509, 9.685, 0.713], [2.686, 7.961, 1.73], [5.17, 4.926, 6.244], [0.758, 9.312, 3.72], [3.515, 10.596, 1.518], [5.844, 5.286, 9.399]], "Hf": [[8.438, 4.73, 10.372], [1.04, 0.43, 8.035]], "N": [[8.148, 1.4, 10.644], [7.562, 9.31, 4.827], [9.967, 4.229, 0.751], [1.856, 9.736, 2.276], [1.405, 7.998, 0.348], [6.117, 3.382, 5.701], [2.496, 9.877, 7.287], [3.784, 8.703, 4.876], [0.792, 2.992, 2.419], [8.945, 6.6, 9.842], [10.297, 1.747, 8.917], [2.494, 1.333, 0.966], [8.726, 2.304, 2.434], [4.957, 9.46, 9.258], [3.519, 6.595, 2.74], [4.969, 6.274, 5.051], [0.558, 1.971, 6.294], [1.868, 3.705, 10.053], [5.135, 1.778, 9.273], [5.061, 10.708, 6.181], [6.547, 1.385, 4.227], [5.792, 2.652, 1.105], [9.568, 6.522, 5.915]], "O": [[5.966, 7.075, 9.295], [9.039, 6.722, 2.452], [3.326, 7.185, 9.293], [9.866, 8.608, 3.934], [8.908, 3.458, 6.223], [5.929, 5.039, 2.967], [6.934, 3.652, 9.437], [0.311, 0.26, 4.04], [4.562, 7.656, 7.116], [10.234, 8.123, 8.029], [6.853, 8.7, 0.424], [10.32, 10.334, 6.465], [3.744, 4.184, 1.367], [9.534, 4.398, 3.678], [3.431, 4.928, 6.788], [0.771, 6.203, 9.535], [7.99, 10.588, 2.08], [8.926, 1.261, 5.093], [9.772, 8.718, 1.079], [2.74, 0.47, 4.896], [10.458, 0.542, 1.05], [0.805, 4.318, 7.449], [1.635, 6.818, 7.292], [7.452, 8.458, 7.293], [3.002, 3.005, 4.052], [9.19, 4.284, 8.467], [1.235, 7.826, 4.57], [4.078, 8.86, 1.03], [6.23, 5.185, 7.632], [7.796, 1.326, 7.828], [0.814, 10.05, 9.679], [2.504, 1.346, 8.98], [4.269, 4.582, 9.521], [6.181, 7.711, 3.24], [1.639, 5.199, 4.719], [4.256, 0.757, 2.939], [8.775, 10.073, 9.175], [0.833, 5.996, 2.266], [6.543, 5.324, 0.313], [5.256, 0.048, 0.734], [3.569, 2.286, 6.638]], "Si": [[8.809, 0.895, 9.136], [5.128, 6.411, 3.355], [10.451, 0.824, 5.438], [5.389, 9.335, 0.113], [4.684, 7.884, 8.69], [9.953, 3.538, 2.319], [8.908, 0.972, 1.35], [3.363, 10.031, 5.791]], "Zr": [[2.086, 3.458, 5.951], [10.528, 6.777, 0.678], [7.884, 8.293, 9.342], [9.207, 8.505, 6.165], [2.48, 5.21, 8.766], [4.215, 0.474, 8.174], [5.712, 8.247, 5.459], [10.419, 6.401, 4.041], [1.922, 1.347, 3.013], [4.579, 1.747, 4.925], [7.987, 3.04, 4.404], [2.838, 6.921, 5.561], [6.228, 1.068, 2.243], [2.362, 4.737, 2.719], [3.681, 2.687, 10.529], [8.122, 8.528, 2.65], [0.647, 2.457, 0.095], [10.264, 6.054, 7.848], [1.465, 8.191, 8.98], [7.192, 0.219, 5.812], [7.287, 3.409, 7.417]]}}, "run_times": ["melt and quench on the learned potential PET-MAD-S 1.6, 6 runs (96 to 104 atoms): 3,277 to 5,181 s each on 4 vCPUs (Intel Xeon).", "r²SCAN+rVV10 relaxation in VASP, 6 runs (96 to 104 atoms): 198 to 583 s each on 16 vCPUs (AMD EPYC, Intel Xeon).", "r²SCAN response to a field in VASP, 4 runs (96 to 104 atoms): 1,049 to 1,857 s each on 16 vCPUs (AMD EPYC, Intel Xeon).", "r²SCAN+rVV10 force constants in VASP, 4 runs (96 to 104 atoms): 380 to 718 s each on 16 vCPUs (AMD EPYC).", "r²SCAN+rVV10 elastic constants in VASP, 6 runs (96 to 104 atoms): 593 to 1,120 s each on 16 vCPUs (AMD EPYC, Intel Xeon).", "HSE06 levels in VASP, 4 runs (96 to 104 atoms): 141 to 292 s each on 16 vCPUs (AMD EPYC, Intel Xeon).", "r²SCAN optical spectrum in VASP, 4 runs (96 to 104 atoms): 459 to 1,352 s each on 16 vCPUs (AMD EPYC, Intel Xeon)."]}